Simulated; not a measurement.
{"formula": "CsLuCdTe3", "space_group": "Cmcm", "property": "surface energy and band edges", "of": {"face": "(0 1 1)", "termination": "Cd, with Te at 1.01 Å beneath it as cut"}, "method": {"name": "r²SCAN+rVV10 on a slab, with HSE06 for the band edges that are marked so", "program": "dft", "known_error": "In our tests on ten faces, ionisation energies were on average 0.4 eV off in HSE06 and 0.8 in r²SCAN, and up to 1.1 and 1.7 too low (MgO), and seven faces' affinities 0.3 and 0.4 eV off on average, and up to 0.9 and 1.2; the surface energy is untested."}, "notes": ["The cut isn't flat, but goes round some atoms.", "The cut breaks 6.6 Cs–Te (3.92 to 4.01 Å), 2.2 Cd–Te (2.78 Å) and 2.2 Lu–Te (3.10 Å) bonds per nm², for the two new faces together.", "The slab is bare and stoichiometric. A learned potential (PET-OMat) chose its cut and starting positions, from which r²SCAN+rVV10 relaxed it, with its middle held. A reconstruction may have been missed.", "The remaining notes are on the crystal's structure and ground state.", "The gap in r²SCAN+rVV10 is typically 20 to 30% too narrow, by our tests.", "With spin–orbit coupling a gap in r²SCAN+rVV10 is usually too narrow, so it needn't be nearer the real one than the gap without."], "structure": {"cell": {"a": 4.438, "b": 16.738, "c": 11.662}, "sites": [["Cs", "4c", 0, 0.2507, 0.25], ["Lu", "4a", 0, 0, 0], ["Cd", "4c", 0, 0.5422, 0.25], ["Te", "4c", 0, 0.9365, 0.25], ["Te", "8f", 0, 0.3771, 0.5419]], "relaxed_in": "r²SCAN+rVV10", "starting_structure": "a measured one from the Crystallography Open Database", "slab": {"atoms": 60, "thickness_A": 23.9, "surface_cell": {"a": 4.44, "b": 20.4, "gamma": 90.0}}}, "values": {"surface_energy_J_per_m2": 0.42, "ionisation_energy_eV": 4.75, "electron_affinity_eV": 2.93, "ionisation_energy_hse06_eV": 4.91, "electron_affinity_hse06_eV": 2.73, "gap_at_face_eV": 1.81, "tensile_surface_stress_averaged_over_directions_N_per_m": 0.2, "outer_atoms_move_out_from_slab_middle_A": {"Cd": -0.26}}, "ground_state": {"method": "r²SCAN+rVV10", "program": "dft", "energy_above_hull_meV_per_atom": 0, "magnetic_order": "none"}, "notes_on_the_results": {"notes": ["The values leave out spin–orbit coupling, which takes the crystal's gap from 1.81 to 1.57 eV, and can move both band edges."]}, "run_times": {"this_property": ["The learned potential PET-OMat, first guess at the structure, which DFT may not use (12 atoms): 17 s on 4 vCPUs (Intel Xeon).", "The learned potential PET-OMat, screening and relaxations of candidate slabs, 3 runs (at most 128 atoms): from 60 s (1 face) to 6.7 min (15 faces) on 16 vCPUs, summing to 8.8 min.", "r²SCAN+rVV10 relaxation in a fixed cell, 2 runs (4 k-points, cell with vacuum): 74 s (48 atoms, 5 steps) and 1.9 min (72 atoms, 4 steps) on 16 vCPUs (AMD EPYC).", "r²SCAN+rVV10 single point, 2 runs (6 k-points, cell with vacuum): 4 s (48 atoms) and 5 s (72 atoms) on one H100 GPU.", "r²SCAN+rVV10 single point (24 atoms, 18 k-points): 29 s on 4 vCPUs (Intel Xeon 6975P-C).", "r²SCAN+rVV10 single point with band energies, 3 runs (cell with vacuum): from 2.3 min (60 atoms, 5 k-points, bands at 15 k-points) to 3.6 min (72 atoms, 6 k-points, bands at 17 k-points) on 16 vCPUs (AMD EPYC), summing to 9.3 min.", "r²SCAN+rVV10 single point with band energies (12 atoms, 24 k-points, bands at 1 k-point): 15 s on 4 vCPUs (AMD EPYC).", "HSE06 single point with band energies (12 atoms, 24 k-points, bands at 1 k-point): 25 s on 16 vCPUs (AMD EPYC).", "r²SCAN+rVV10 single point, 11 runs: from 11 s (24 atoms, 24 k-points) to 2.4 min (36 atoms, 52 k-points, cell with vacuum) on 16 vCPUs (AMD EPYC), summing to 8.9 min.", "r²SCAN+rVV10 single point, 2 runs (12 atoms): 16 s (30 k-points) and 19 s (40 k-points) on 4 vCPUs (AMD EPYC).", "HSE06 single point, 3 runs (cell with vacuum): from 1.9 min (36 atoms, 3 k-points) to 3.1 min (48 atoms, 4 k-points) on 16 vCPUs (AMD EPYC), summing to 6.9 min.", "r²SCAN+rVV10 relaxation in a fixed cell, 4 runs (4 k-points, cell with vacuum): from 34 s (36 atoms, 5 steps) to 2.0 min (72 atoms, 6 steps) on 16 vCPUs (AMD EPYC), summing to 4.5 min.", "r²SCAN+rVV10 single point with band energies (12 atoms, 20 k-points, bands at 1 k-point): 9 s on 4 vCPUs (AMD EPYC 9R45).", "Together these used 11 vCPU-hours and 9 s of an H100.", "These runs were for 4 cuts of its faces together."]}}